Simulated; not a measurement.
{"formula": "Sr2AgGaN", "space_group": "P2_1/m", "property": "orbital make-up of the electronic states", "method": {"name": "r²SCAN, with Löwdin's projections of the states", "program": "our DFT code", "known_error": "In our tests on 61 crystals, our DFT code and VASP agreed within 0.05 eV on a centre and 1 point on a share nine times in ten, but another choice of orbitals often changes a share by 10 to 60% of itself, and typically moves a centre by 0.1 eV, or by 0.3 for an early metal's d and 0.7 for a metal's p."}, "notes": ["Our DFT code projects the states on free atoms' orbitals, made orthogonal by Löwdin's method, and our own script averages over energy, so counts and shares are approximate.", "A shell's centre is the mean energy of the middle 80% of its filled states, over all its element's atoms, and its marks are the means around their 10% and 90% points. Its count includes its share of the bonds, so a formally empty shell has one too.", "What a shell has below the lowest energy that is counted, as in the 2s bands of N, O and F, is left out, so its count can be short.", "Energies are from the Fermi level, and states are counted down to −12 eV, or −17 for Ga 4s. A shell may have gaps between its marks, so its centre is a mean and needn't be a level. Weight in a distant band can pull a mark far out, and the centre too.", "Densities of states are of both spins, and are converged to about 5%, except beside narrow peaks and in dips. Those at the Fermi level are averaged over about 0.1 eV, so beside a steep edge they take in its tail.", "The rest of the states lies in shells that aren't named, such as most elements' outer s, or in no orbital, as between the atoms. Most metals' empty p shells aren't projected on, so their neighbours' counts and shares take in part of that weight.", "The empty d shell of Sr is projected on for the shares, and not for the counts.", "The d shell of Sr is wide enough to take in part of the neighbours' states, so its weight at the Fermi level can be too high."], "structure": {"cell": {"a": 7.482, "b": 4.029, "c": 8.655, "beta": 111.82}, "sites": [["Sr", "2e", 0.1781, 0.25, 0.3858], ["Sr", "2e", 0.1918, 0.25, 0.9664], ["Ag", "2e", 0.6706, 0.25, 0.2856], ["Ga", "2e", 0.5544, 0.25, 0.722], ["N", "2e", 0.8243, 0.25, 0.8288]], "relaxed_in": "r²SCAN", "starting_structure": "a calculated one from the Alexandria database"}, "values": {"filled_shells": {"Ag 4d": {"electrons_per_atom": 9.8, "centre_eV": -5.0, "lower_mark_eV": -5.4, "upper_mark_eV": -4.7}, "Ga 4s": {"electrons_per_atom": 1.4, "centre_eV": -5.62, "lower_mark_eV": -9.9, "upper_mark_eV": -0.9}, "Ga 4p": {"electrons_per_atom": 2.0, "centre_eV": -2.57, "lower_mark_eV": -5.5, "upper_mark_eV": -0.3}, "N 2p": {"electrons_per_atom": 4.6, "centre_eV": -2.7, "lower_mark_eV": -4.5, "upper_mark_eV": -1.4}}, "states_at_the_fermi_level_per_eV_per_atom": 0.44, "mean_states_per_eV_per_atom_in_ranges_from_the_fermi_level": {"−1.5 to 0 eV": 0.34, "−0.3 to 0 eV": 0.51, "0 to 0.3 eV": 0.39, "0 to 1.5 eV": 0.38}, "shares_at_the_fermi_level_percent": {"Sr 4d": 41, "Ga 4p": 21, "N 2p": 10, "Ga 4s": 4, "Ag 4d": 1, "the rest": 23}, "states_at_the_fermi_level_per_eV_per_atom_of_its_element": {"Sr 4d": 0.45, "Ag 4d": 0.032, "Ga 4s": 0.078, "Ga 4p": 0.47, "N 2p": 0.22}}, "ground_state": {"method": "r²SCAN", "program": "our DFT code", "energy_above_hull_meV_per_atom": 79, "magnetic_order": "none"}, "notes_on_the_results": {"notes": ["Within 1.5 eV of the Fermi level the density of states, per eV and atom and averaged over about 0.1 eV, is highest (0.53) at the upper end of that range. Within 1.5 eV of the Fermi level it is lowest (0.17) at the lower end of that range."]}, "run_times": {"this_property": ["Our DFT code, r²SCAN single point with density of states, 2 runs (10 atoms, 225 k-points, 1,280-point k-mesh for the density of states): 39 to 41 s each on 16 vCPUs (AMD EPYC).", "Of these, the runs added for the analysis of the shells (methods run: r²SCAN) used 10 vCPU-minutes.", "Of these, the runs added for the analysis of the Fermi level (methods run: r²SCAN) used 11 vCPU-minutes.", "A calculation may also rest on runs that weren't added for it."]}}